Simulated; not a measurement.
{"material": "amorphous Hf₅₇Al₃₈Ti₅ oxide", "family": "amorphous high-κ oxides", "design": {"base": "Hf", "second": "Al", "second_percent": 38, "third": "Ti", "third_percent": 5, "fourth": null, "fourth_percent": 0, "nitrogen": 0}, "nominal_atomic_percent": {"Al": 13.52, "Hf": 20.28, "O": 64.41, "Ti": 1.78}, "method": "One cell of this glass, which learned potentials quenched from the melt and DFT then relaxed. One cell's values scatter about the glass's. Springs kept the hot anions from pairing. So fast a quench leaves more disorder than a real glass has, and the composition may really crystallise or unmix. VASP then calculated the cells in r²SCAN+rVV10 at one k-point, without spin. A cell counts as relaxed if no force is over 0.15 eV/Å. A learned potential proposes how the ions follow a strain or a field, and directions in which it slides are pinned. That can leave one cell's modulus a fifth too high. The moduli are Voigt's averages, an upper bound. Neighbours are counted within 1.32 times the cation's usual distance to its three nearest anions, and their means are over the cations. The mean bond length averages each kind of bond's median. The formation energy is from the elements' crystals and molecules, whose runs had their own cutoff and k-meshes, with no correction. The electrons' responses are plain r²SCAN's. The spectrum is of independent electrons on a finer mesh, with the empty bands raised by HSE06's shift. Tauc's line is fitted where α is 30,000 to 200,000 per cm, and no gap is given where it ends well below the cells' lowest transitions. The index is at 633 nm, from ε∞ in a finite field, with that spectrum's dispersion.", "check_against_measurements": {"summary": "Against measurements on dense films and bulk glasses of oxides and oxynitrides, this method's mean error, and its root-mean-square error in a change, were: density 1% low and 5% (45 cases); Young's modulus 18% low and 21% (29 cases); index 1% high and 3% (34 cases); dielectric constant κ 3% low and 37% (76 cases); Tauc gap 13% low and 23% (31 cases, and 1 with no value). Over amorphous materials of all sorts, they were 1% high and 2% for 50 bond lengths, and 1% high and 13% for 53 coordination numbers. No formation energy or thermal conductivity was compared.", "properties": {"density": {"bar": "met", "least_change_taken_as_resolved": "12%"}, "Young's modulus": {"bar": "missed, with an error in a change of 21% (23% among films), against a bar of 11% and 64% for predicting no change", "least_change_taken_as_resolved": "26%"}, "refractive index": {"bar": "missed, with an error in a change of 4.1% among films, against a bar of 3.5% and 19% for predicting no change", "least_change_taken_as_resolved": "7%"}, "dielectric constant κ": {"bar": "missed, with an error in a change of 37% (45% among films), against a bar of 15% and 90% for predicting no change", "least_change_taken_as_resolved": "57%"}, "Tauc gap": {"bar": "missed, with an error in a change of 23%, against a bar of 9% and 39% for predicting no change", "least_change_taken_as_resolved": "26%"}, "mean bond length": {"bar": "missed, with an error in a change of 2.7% among films, against a bar of 2% and 22% for predicting no change", "least_change_taken_as_resolved": "4%"}, "mean coordination number": {"bar": "missed, with an error in a change of 13% (15% among films), against a bar of 10% and 69% for predicting no change", "least_change_taken_as_resolved": "17%"}}}, "atoms_in_the_cell": {"Al": 14, "Hf": 20, "O": 65, "Ti": 2}, "density_g_per_cm3": 7.293, "youngs_modulus_gpa": 179.69, "mean_coordination": 5.861, "mean_bond_length_angstrom": 2.016, "formation_energy_ev_per_atom": -3.529, "static_dielectric_constant": 14.905, "refractive_index": 1.986, "tauc_gap_ev": 4.183, "bulk_modulus_gpa": 156.079, "shear_modulus_gpa": 68.682, "electronic_dielectric_constant": 3.839, "hse06_gap_between_levels_at_gamma_ev": 4.438, "failures": [], "structure_from_the_learned_potential": {"cubic_cell_side_angstrom": 10.559, "positions_angstrom": {"Al": [[2.091, 8.103, 8.541], [6.237, 10.39, 9.837], [4.679, 3.231, 7.767], [9.066, 1.104, 6.848], [6.004, 0.489, 6.421], [1.38, 0.329, 7.6], [3.696, 1.388, 5.428], [8.3, 0.194, 0.976], [5.464, 4.474, 10.506], [0.176, 1.342, 9.891], [1.247, 3.076, 1.95], [5.892, 5.879, 6.03], [1.828, 5.665, 1.595], [1.81, 8.622, 3.169]], "Hf": [[10.275, 0.407, 3.575], [2.645, 5.815, 5.627], [9.013, 5.298, 7.277], [7.232, 4.557, 2.3], [7.578, 8.345, 3.747], [10.298, 8.488, 5.786], [4.782, 6.704, 2.767], [7.544, 8.683, 7.609], [4.727, 8.618, 5.177], [10.472, 8.635, 0.69], [4.8, 0.114, 2.091], [7.977, 3.13, 5.151], [9.902, 5.006, 10.411], [4.272, 3.307, 3.124], [10.277, 5.588, 3.807], [2.081, 4.639, 8.737], [7.472, 7.299, 0.462], [4.722, 6.523, 8.49], [7.807, 2.86, 9.355], [1.095, 2.964, 5.325]], "O": [[6.337, 3.39, 3.795], [6.949, 3.532, 0.648], [0.892, 6.823, 5.453], [9.117, 7.297, 7.158], [7.308, 4.797, 6.059], [6.837, 6.709, 2.41], [0.931, 2.097, 3.364], [3.102, 9.5, 1.945], [6.53, 0.023, 1.174], [8.421, 8.807, 1.7], [3.231, 2.752, 8.828], [8.928, 1.054, 2.349], [1.908, 0.447, 9.302], [4.985, 2.039, 6.56], [3.919, 5.053, 9.67], [0.239, 4.568, 1.878], [6.068, 6.978, 4.644], [3.222, 6.796, 1.396], [10.476, 1.243, 8.064], [7.151, 8.783, 9.628], [4.323, 10.349, 5.971], [9.921, 1.682, 5.34], [0.089, 4.865, 8.4], [1.452, 4.728, 4.257], [5.161, 4.842, 1.779], [4.137, 5.289, 4.161], [8.79, 4.142, 3.514], [0.605, 9.677, 2.25], [5.589, 9.085, 3.343], [1.348, 5.454, 10.449], [4.172, 7.145, 6.394], [6.463, 6.911, 7.45], [2.405, 6.45, 7.925], [4.709, 4.869, 7.037], [3.257, 7.776, 3.961], [1.247, 9.113, 7.377], [8.381, 2.741, 7.399], [5.803, 3.292, 9.089], [1.094, 9.467, 4.619], [3.097, 2.89, 4.692], [9.903, 4.312, 5.681], [6.67, 9.191, 5.781], [9.9, 10.44, 0.021], [5.264, 8.154, 0.945], [6.104, 6.115, 10.033], [0.87, 7.054, 2.472], [8.256, 4.892, 9.086], [2.056, 1.268, 6.268], [9.713, 2.893, 10.216], [6.282, 10.404, 8.022], [7.448, 1.225, 5.713], [2.684, 4.105, 2.02], [9.445, 7.224, 10.22], [9.039, 9.569, 4.421], [9.099, 9.864, 7.022], [4.565, 1.196, 3.761], [4.078, 1.996, 1.35], [3.832, 8.235, 9.07], [8.545, 5.617, 1.199], [4.424, 0.033, 10.313], [2.063, 4.179, 6.725], [1.452, 2.079, 0.482], [7.69, 0.956, 9.915], [1.602, 8.32, 10.23], [9.029, 7.072, 4.416]], "Ti": [[3.583, 8.411, 0.459], [3.16, 1.498, 10.227]]}}, "structure_relaxed_by_dft": {"cubic_cell_side_angstrom": 10.499, "positions_angstrom": {"Al": [[2.091, 8.045, 8.485], [6.203, 10.32, 9.779], [4.638, 3.181, 7.73], [8.996, 1.104, 6.824], [5.958, 0.46, 6.382], [1.361, 0.33, 7.564], [3.65, 1.381, 5.409], [8.278, 0.185, 0.957], [5.408, 4.413, 10.471], [0.181, 1.34, 9.845], [1.275, 3.08, 1.953], [5.721, 5.771, 5.85], [1.826, 5.656, 1.578], [1.803, 8.592, 3.144]], "Hf": [[10.23, 0.432, 3.555], [2.611, 5.8, 5.623], [8.877, 5.261, 7.229], [7.223, 4.521, 2.295], [7.53, 8.334, 3.718], [10.231, 8.454, 5.756], [4.774, 6.667, 2.749], [7.487, 8.604, 7.555], [4.67, 8.577, 5.138], [10.423, 8.56, 0.7], [4.778, 0.101, 2.07], [7.937, 3.091, 5.108], [9.848, 4.991, 10.348], [4.281, 3.272, 3.141], [10.21, 5.564, 3.786], [2.045, 4.594, 8.684], [7.43, 7.246, 0.456], [4.726, 6.444, 8.43], [7.758, 2.84, 9.308], [1.076, 2.97, 5.301]], "O": [[6.324, 3.304, 3.746], [6.924, 3.505, 0.649], [0.867, 6.797, 5.409], [9.065, 7.255, 7.096], [7.208, 4.765, 5.951], [6.802, 6.671, 2.397], [0.964, 2.093, 3.35], [3.081, 9.438, 1.954], [6.508, 0.043, 1.155], [8.367, 8.767, 1.68], [3.182, 2.706, 8.745], [8.891, 1.075, 2.32], [1.891, 0.434, 9.262], [4.968, 2.02, 6.507], [3.882, 4.992, 9.63], [0.264, 4.557, 1.862], [6.039, 7.019, 4.605], [3.222, 6.767, 1.381], [10.408, 1.262, 8.025], [7.105, 8.717, 9.567], [4.252, 10.283, 5.969], [9.857, 1.686, 5.316], [0.054, 4.863, 8.336], [1.473, 4.734, 4.217], [5.139, 4.812, 1.802], [4.314, 5.244, 4.302], [8.781, 4.068, 3.474], [0.607, 9.655, 2.229], [5.541, 9.056, 3.311], [1.344, 5.458, 10.377], [4.161, 7.093, 6.356], [6.441, 6.819, 7.366], [2.388, 6.402, 7.859], [4.64, 4.811, 7.033], [3.213, 7.665, 3.939], [1.241, 9.057, 7.333], [8.333, 2.783, 7.343], [5.743, 3.213, 9.068], [1.113, 9.441, 4.597], [3.092, 2.909, 4.697], [9.842, 4.324, 5.639], [6.606, 9.174, 5.755], [9.866, 10.37, 0.016], [5.255, 8.12, 0.943], [6.065, 6.047, 10.0], [0.855, 7.059, 2.412], [8.175, 4.871, 9.067], [2.019, 1.274, 6.234], [9.663, 2.878, 10.174], [6.207, 10.33, 7.987], [7.411, 1.204, 5.71], [2.703, 4.125, 2.054], [9.389, 7.177, 10.136], [8.992, 9.541, 4.404], [9.049, 9.81, 7.004], [4.502, 1.173, 3.744], [4.081, 2.015, 1.324], [3.832, 8.171, 9.0], [8.543, 5.611, 1.249], [4.386, 10.494, 10.278], [2.012, 4.155, 6.692], [1.468, 2.098, 0.477], [7.679, 0.925, 9.827], [1.611, 8.274, 10.171], [8.956, 7.043, 4.361]], "Ti": [[3.575, 8.374, 0.433], [3.148, 1.486, 10.17]]}}, "run_times": ["melt and quench on the learned potential PET-MAD-S 1.6 (with VASP's single points, to correct its pressure), 6 runs (101 to 104 atoms): 6,674 to 10,040 s each on 4 vCPUs (AMD EPYC).", "r²SCAN+rVV10 relaxation in VASP, 6 runs (101 to 104 atoms): 295 to 1,325 s each on 16 vCPUs (AMD EPYC).", "r²SCAN response to a field in VASP, 4 runs (101 to 104 atoms): 1,362 to 1,843 s each on 16 vCPUs (AMD EPYC).", "r²SCAN+rVV10 force constants in VASP, 4 runs (101 to 104 atoms): 742 to 1,242 s each on 16 vCPUs (AMD EPYC, Intel Xeon).", "r²SCAN+rVV10 elastic constants in VASP, 6 runs (101 to 104 atoms): 1,082 to 2,676 s each on 16 vCPUs (AMD EPYC, Intel Xeon).", "HSE06 levels in VASP, 4 runs (101 to 104 atoms): 173 to 279 s each on 16 vCPUs (AMD EPYC).", "r²SCAN optical spectrum in VASP, 4 runs (101 to 104 atoms): 708 to 908 s each on 16 vCPUs (AMD EPYC, Intel Xeon)."]}